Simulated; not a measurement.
{"formula": "AuScSnSe3", "space_group": "Pnma", "property": "orbital make-up of the electronic states", "method": {"name": "r²SCAN+rVV10, with Löwdin's projections of the states", "program": "our DFT code", "known_error": "In our tests on 61 crystals, our DFT code and VASP agreed within 0.05 eV on a centre and 1 point on a share nine times in ten, but another choice of orbitals often changes a share by 10 to 60% of itself, and typically moves a centre by 0.1 eV, or by 0.3 for an early metal's d and 0.7 for a metal's p."}, "notes": ["Our DFT code projects the states on free atoms' orbitals, made orthogonal by Löwdin's method, and our own script averages over energy, so counts and shares are approximate.", "A shell's centre is the mean energy of the middle 80% of its filled states, over all its element's atoms, and its marks are the means around their 10% and 90% points. Its count includes its share of the bonds, so a formally empty shell has one too.", "Energies are from the valence-band top, and states are counted down to −12 eV, or −17 for Sc 3d, Sn 5s, Sn 5p and Se 4p. A shell may have gaps between its marks, so its centre is a mean and needn't be a level. Weight in a distant band can pull a mark far out, and the centre too.", "The shares of the highest filled and the lowest empty state are means over any states that are degenerate with them. Those within 0.3 eV can differ, since a flatter band nearby can outweigh that state.", "The rest of the states lies in shells that aren't named, such as most elements' outer s, or in no orbital, as between the atoms. Most metals' empty p shells aren't projected on, so their neighbours' counts and shares take in part of that weight.", "The d shell of Sc is wide enough to take in part of the neighbours' states, so its weight in the filled states can be too high.", "These states are calculated without spin–orbit coupling, which would split Au 5d, Se 4p and Sn 5p."], "caution": "The crystal's structure or ground state is in some doubt; see the notes after the results.", "structure": {"cell": {"a": 12.078, "b": 3.897, "c": 12.547}, "sites": [["Au", "4c", 0.1982, 0.25, 0.1025], ["Sc", "4c", 0.4773, 0.25, 0.8498], ["Sn", "4c", 0.3307, 0.25, 0.4309], ["Se", "4c", 0.0177, 0.25, 0.1964], ["Se", "4c", 0.2578, 0.25, 0.8023], ["Se", "4c", 0.3982, 0.25, 0.0552]], "relaxed_in": "r²SCAN+rVV10", "starting_structure": "a calculated one from the Open Quantum Materials Database"}, "values": {"filled_shells": {"Au 5d": {"electrons_per_atom": 9.6, "centre_eV": -4.2, "lower_mark_eV": -5.6, "upper_mark_eV": -2.4}, "Sc 3d": {"electrons_per_atom": 1.6, "centre_eV": null, "lower_mark_eV": null, "upper_mark_eV": -1.1}, "Sn 5s": {"electrons_per_atom": 1.8, "centre_eV": -6.39, "lower_mark_eV": -9.6, "upper_mark_eV": -0.8}, "Sn 5p": {"electrons_per_atom": 2.0, "centre_eV": null, "lower_mark_eV": null, "upper_mark_eV": -1.2}, "Se 4p": {"electrons_per_atom": 4.6, "centre_eV": -3.28, "lower_mark_eV": -5.9, "upper_mark_eV": -1.5}}, "shares_within_0.3_eV_of_the_valence_band_top_percent": {"Se 4p": 44, "Au 5d": 15, "Sc 3d": 14, "Sn 5s": 11, "Sn 5p": 10, "the rest": 6}, "shares_within_0.3_eV_of_the_conduction_band_bottom_percent": {"Sc 3d": 42, "Sn 5p": 19, "Se 4p": 18, "Au 5d": 4, "Sn 5s": 1, "the rest": 16}, "shares_of_the_highest_filled_state_percent": {"Se 4p": 41, "Sc 3d": 18, "Au 5d": 15, "Sn 5p": 12, "Sn 5s": 8, "the rest": 7}, "shares_of_the_lowest_empty_state_percent": {"Sc 3d": 31, "Sn 5p": 30, "Se 4p": 21, "Au 5d": 5, "the rest": 13}}, "ground_state": {"method": "r²SCAN+rVV10", "program": "our DFT code", "energy_above_hull_meV_per_atom": 116, "magnetic_order": "none"}, "notes_on_the_results": {"notes": ["Part of Sc 3d lies far down, among the s bands, which pull its lower mark down to −9.1 eV, and can pull its centre too, which comes out at −3.02 eV, so neither is given as a value.", "Part of Sn 5p lies far down, among the s bands, which pull its lower mark down to −11.3 eV, and can pull its centre too, which comes out at −4.23 eV, so neither is given as a value.", "The remaining notes are on the crystal's structure and ground state.", "At its size, the gap in r²SCAN+rVV10 is typically 20 to 40% too narrow, by our tests, and can be under half the real one."]}, "run_times": {"this_property": ["Our DFT code, r²SCAN+rVV10 single point with density of states (24 atoms, 72 k-points, 350-point k-mesh for the density of states): 51 s on 16 vCPUs (AMD EPYC)."]}}